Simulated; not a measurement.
{"molecule": "HfF4(NCMe)", "what": "How (acetonitrile)tetrafluorohafnium ionises, takes up an electron and breaks into ions, in the gas", "formula": "C2H3F4HfN", "ligands": {"NCMe": "acetonitrile"}, "about": "Each species is calculated as one molecule in vacuum, in its lowest form found. Molecules are chosen to fill series, and some have never been made.", "series": ["The ions of MF4(NCMe), in the gas", "The ions of Hf(NCMe)X4, in the gas", "The ions of HfF4L (L neutral), in the gas", "Ions by the loss of F from MF4(NCMe), in the gas", "Ions by the loss of X from Hf(NCMe)X4, in the gas", "Ions by the loss of F from HfF4L (L neutral), in the gas", "Ions by the loss of NCMe from MF4(NCMe), in the gas", "Ions by the loss of NCMe from Hf(NCMe)X4, in the gas", "Ions by the loss of L from HfF4L (L neutral), in the gas"], "method": {"program": "PySCF 2.15.1, with density fitting. Our own code converges most of its orbitals, by direct minimisation, moves the atoms, and does some of its sums in a faster order.", "structures": "Relaxed in ωB97X-D3(BJ) and def2-TZVP (def2-SVP on C and H past 12 atoms), with core potentials beyond Kr, and with diffuse s and p functions for an anion. Differences of its forces gave the harmonic vibrations. Hirshfeld's charges and spins rest on spherical, spin-restricted Hartree–Fock atoms in their ground configurations, with fractional fillings.", "search": "A neutral's shapes, conformers and spins were searched with the learned potential OrbMol-v2, and then with DFT. Each ion was relaxed in its likely spins, first in def2-SVP, from the neutral's structure, from forms that the potential proposed and, with up to 8 atoms, from stretched and bent ones. It's the lowest form that any start reached, even if its bonds changed. Other isomers weren't searched for, and may lie lower. Anions were also given a start with an acetonitrile bound side-on. HfF3(NCMe)⁻ also started with the acetonitrile split into CH3 and CN. For HfF3(NCMe) the neutral was also given a start with its acetonitrile side-on, and the ions started from an earlier search's forms too. DFT then also relaxed HfF3(NCMe)⁻ from the potential's forms with an acetonitrile split into CH3 and CN on the metal. Whatever its spin, such a further form is given only if, with the shared terms, it's over 0.05 eV below the first in ωB97M-V, and below it in another functional too.", "energies": "Differences of single points on those structures, with all electrons and scalar relativity (X2C), in x2c-TZVPPall with diffuse s, p and d functions (on H, x2c-TZVPall with a diffuse s). Each electronic state is the lowest found in ωB97X-D3(BJ), and the other methods start from it. Open shells are unrestricted, and so is a singlet where that was found to lower it. The main method is ωB97M-V, whose VV10 term is added after convergence, and B2GP-PLYP is a double hybrid. Each species has the spin that is lowest in ωB97M-V, unless all three other functionals put another lower. PBE0, and r²SCAN more so, tend to spread a hole or an extra electron too widely, which makes such ions too stable. An anion counts only if it holds its electron, in ωB97M-V and at its own structure, since the energy of one that doesn't depends on the basis.", "CCSD(T)": "On BHandHLYP's determinant of the same state, in x2c-QZVPPall with diffuse s to f functions (on H, x2c-TZVPPall with diffuse s and p). The empty orbitals are cut to the natural ones with fillings over about 10⁻⁴, and MP2 adds the rest. The valence is correlated, with the outer core of groups 1 to 12 and the filled d shell of groups 13 and 14. It isn't extrapolated to a complete basis.", "shared_terms": "Every method's value includes the same spin–orbit shift, from two-component X2C with Boettger's screening, in a split-valence basis, with 30% exact and 70% non-collinear Slater exchange, whose spin part is scaled where a transition metal's spin would otherwise change. In tests that scaling itself lowered a state by up to 0.14 eV (2% of an ionisation energy), and which states had it isn't recorded. The shift can also miss much of a degenerate level's lowering, which matters most in small radicals of heavy metals. Adiabatic values and thresholds are for 0 K, with the same unscaled zero-point energies. Vertical ones have none. An affinity is positive where the anion lies below the neutral.", "neutrals_whose_search_was_refined_in_PBE0-D3(BJ)_in_dft": ["HfF4(NCMe)", "HfF4", "MeCN"]}, "checks_against_measurements": ["On 24 measured vertical ionisation energies of transition metals' compounds (d⁰ and d¹⁰ halides and oxides, metallocenes and two carbonyls), ωB97M-V is off by a mean of 0.22 eV (2.3%), which passes the limit of 5% that was set beforehand, as do its trends. It had no case like this one, so this counts as unchecked.", "On 23 measured adiabatic ionisation energies of transition metals' compounds (small oxides, carbonyls, Cp compounds and three monofluorides), ωB97M-V is off by a mean of 0.22 eV (2.9%), which passes the limit of 5% that was set beforehand, as do its trends. It had no case like this one, so this counts as unchecked.", "On 36 measured adiabatic electron affinities of transition metals' compounds (mostly oxides and carbonyls, with only two halides), ωB97M-V is off by a mean of 0.20 eV (9.8%), which passes the limit of 12% that was set beforehand, as do its trends. It had no case like this one, so this counts as unchecked.", "On 14 measured vertical detachment energies (two thirds of them of metal halides' closed-shell anions), ωB97M-V is off by a mean of 0.13 eV (2.7%), but that is too few to judge. It gave no value for 1 more. Its mean signed error is -2.0%, and its largest is 0.22 eV. Its differences between related molecules are 17% off, and 5 of the 5 that are clearly not zero have the right sign. The other methods' mean errors are PBE0-D3(BJ) 11.1% on 14, r²SCAN-D4 15.0% on 14, B2GP-PLYP-D3(BJ) 5.4% on 14, CCSD(T) 1.2% on 14.", "On 16 measured thresholds of dissociative ionisation (of halomethanes, three hydrides and three carbonyls), ωB97M-V is off by a mean of 0.25 eV (2.1%), which passes the limit of 3% that was set beforehand, as do its trends. It had no case like this one, so this counts as unchecked.", "Vertical affinities and the other thresholds have no check of their own."], "check_of_the_search": "120 of these molecules, of up to 25 atoms, were drawn at random and calculated again from other starts, with twice the search. Of 63 main-group ones, 59 kept their ionisation energies and adiabatic affinity within 0.05 eV (about 0.5% of an ionisation energy), and in 1 a value changed by over 0.2 eV or only one search found the ion. Of 57 with a transition metal, 54 kept their ionisation energies and adiabatic affinity within 0.05 eV (about 0.5% of an ionisation energy), and in none a value changed by over 0.2 eV or only one search found the ion.", "check_in_a_second_code": "Psi4 1.11 repeated ωB97M-V's single points for 56 small molecules drawn at random, from its own first guess and with no search for the electronic state. Of 99 adiabatic ionisation energies and affinities, 88 agree within 0.02 eV (about 0.2% of an ionisation energy, or 1% of an affinity), and 9 differ by over 0.1 eV. In 8 of those Psi4's total energies are the higher, as they would be if it stopped in a higher state. The median difference is 0.3 meV. ", "doubts": ["Some of these results are doubtful; see the notes after them."], "ionisation": {"vertical_ionisation_energy": {"eV": {"ωB97M-V": 13.33, "PBE0-D3(BJ)": 12.63, "r²SCAN-D4": 11.98, "B2GP-PLYP-D3(BJ)": 13.79, "CCSD(T)": 13.75}, "agreement": "They agree on its sign, and span 1.81 eV (14% of ωB97M-V's).", "of_which_eV": {"spin–orbit": -0.01}}, "adiabatic_ionisation_energy": {"the_ion_is": "rearranged", "eV": {"ωB97M-V": 11.14, "PBE0-D3(BJ)": 10.78, "r²SCAN-D4": 10.8, "B2GP-PLYP-D3(BJ)": 11.33, "CCSD(T)": 11.39}, "agreement": "They agree on its sign, and span 0.61 eV (5% of ωB97M-V's).", "of_which_eV": {"zero-point": 0.03, "spin–orbit": -0.02}}, "the_ion's_relaxation_from_the_neutral's_structure_in_ωB97M-V_eV": -2.22, "the_orbital_that_is_emptied_in_ωB97M-V": {"percent_on": {"F 2p": 66, "N 2p": 16, "C 2p": 13}, "rms_radius_Å": 2.5, "without_that_electron_it_is_a": "doublet"}, "notes": ["HfF4(NCMe)⁺ has 1 stretched or broken Hf–F bond (4.26 Å) and 1 new F–C contact at a bonding distance (1.30 Å).", "A spectrum is unlikely to show the adiabatic value, since that form is so unlike the neutral, and a barrier may lie between them.", "In the search's def2-SVP, the lowest form with the neutral's bonds is a doublet 0.8 eV higher, which may not be a minimum."]}, "attachment": {"adiabatic_electron_affinity": {"the_ion_is": "rearranged", "eV": {"ωB97M-V": 0.73, "PBE0-D3(BJ)": 0.81, "r²SCAN-D4": 0.87, "B2GP-PLYP-D3(BJ)": 0.69, "CCSD(T)": 0.72}, "agreement": "They agree on its sign, and span 0.18 eV (25% of ωB97M-V's).", "of_which_eV": {"zero-point": 0.05, "spin–orbit": -0.01}}, "anion's_vertical_detachment_energy": {"the_ion_is": "rearranged", "eV": {"ωB97M-V": 3.42, "PBE0-D3(BJ)": 3.53, "r²SCAN-D4": 3.43, "B2GP-PLYP-D3(BJ)": 3.34, "CCSD(T)": 3.3}, "agreement": "They agree on its sign, and span 0.23 eV (7% of ωB97M-V's).", "of_which_eV": {"spin–orbit": 0.0}}, "the_extra_electron's_orbital_in_the_relaxed_anion_in_ωB97M-V": {"percent_on": {"N 2p": 39, "C 2p": 28, "Hf 5d": 9, "C 2s": 8, "beyond the free atoms' filled and partly filled shells": 8}, "rms_radius_Å": 1.7, "without_that_electron_it_is_a": "singlet"}, "notes": ["At the neutral's structure, HfF4(NCMe)⁻ isn't bound in these calculations, so no vertical affinity is given.", "HfF4(NCMe)⁻ has 1 new Hf–C contact at a bonding distance (2.43 Å).", "A spectrum is unlikely to show the adiabatic value, since that form is so unlike the neutral, and a barrier may lie between them.", "In the search's def2-SVP, the lowest form with the neutral's bonds is a doublet 0.1 eV higher, which may not be a minimum.", "With its dipole of 9.0 D in ωB97M-V, the neutral probably does hold an electron at its own structure, in a diffuse orbital, by up to a few tenths of an eV."]}, "breaking": {"a_threshold_is": "The least energy that an electron has to bring, for two parts at rest in their lowest forms. An ion can appear later than that, since no barrier or rate of breaking is calculated, and attachment happens only at the molecule's resonances, which aren't calculated either. A negative threshold means that the step gives out energy. To break a bond into neutrals or an ion pair, an electron usually has to excite the molecule first, which can take several eV more than the energy given. Only the breaks that are listed were calculated, and another, such as one within a ligand or the loss of H2 or HX, may need less.", "breaks": [{"parts": [{"species": "HfF3(NCMe)", "name": "(acetonitrile)trifluorohafnium", "spins": {"HfF3(NCMe)": "doublet", "HfF3(NCMe)⁺": "singlet", "HfF3(NCMe)⁻": "singlet"}, "in_ωB97M-V_eV": {"adiabatic ionisation energy": 5.93, "adiabatic electron affinity, to HfF3(NCMe)⁻ (rearranged)": 3.16}, "notes": ["HfF3(NCMe) has 1 further Hf–C contact at a bonding distance (2.35 Å).", "HfF3(NCMe)⁻ has 1 stretched or broken C–C bond (3.96 Å) and 1 new Hf–C contact at a bonding distance (2.25 Å).", "In the search's def2-SVP, the lowest form with the neutral's bonds is a singlet 0.8 eV higher, which may not be a minimum."]}, {"species": "F", "name": "fluorine atom", "spins": {"F": "doublet", "F⁺": "triplet", "F⁻": "singlet"}, "in_ωB97M-V_eV": {"adiabatic ionisation energy": 17.43, "adiabatic electron affinity": 3.34}}], "thresholds": [{"bond dissociation energy at 0 K": "HfF4(NCMe) → HfF3(NCMe) + F", "eV": {"ωB97M-V": 6.43, "PBE0-D3(BJ)": 6.12, "r²SCAN-D4": 6.24, "B2GP-PLYP-D3(BJ)": 6.47, "CCSD(T)": 6.54}, "agreement": "They agree on its sign, and span 0.42 eV (7% of ωB97M-V's).", "of_which_eV": {"zero-point": -0.08, "spin–orbit": -0.02}}, {"dissociative ionisation": "e⁻ + HfF4(NCMe) → HfF3(NCMe)⁺ + F + 2 e⁻", "eV": {"ωB97M-V": 12.37, "PBE0-D3(BJ)": 12.19, "r²SCAN-D4": 12.34, "B2GP-PLYP-D3(BJ)": 12.39, "CCSD(T)": 12.47}, "agreement": "They agree on its sign, and span 0.28 eV (2% of ωB97M-V's).", "of_which_eV": {"zero-point": -0.05, "spin–orbit": -0.02}, "dissociation_energy_of_HfF4(NCMe)⁺_into_these_in_ωB97M-V_eV": 1.23}, {"dissociative ionisation": "e⁻ + HfF4(NCMe) → HfF3(NCMe) + F⁺ + 2 e⁻", "eV": {"ωB97M-V": 23.86, "PBE0-D3(BJ)": 23.55, "r²SCAN-D4": 23.76, "B2GP-PLYP-D3(BJ)": 23.84, "CCSD(T)": 23.86}, "agreement": "They agree on its sign, and span 0.31 eV (1% of ωB97M-V's).", "of_which_eV": {"zero-point": -0.08, "spin–orbit": -0.01}, "dissociation_energy_of_HfF4(NCMe)⁺_into_these_in_ωB97M-V_eV": 12.73}, {"dissociative attachment": "e⁻ + HfF4(NCMe) → HfF3(NCMe)⁻ (rearranged) + F", "eV": {"ωB97M-V": 3.27, "PBE0-D3(BJ)": 3.41, "r²SCAN-D4": 3.48, "B2GP-PLYP-D3(BJ)": 3.38, "CCSD(T)": 3.34}, "agreement": "They agree on its sign, and span 0.21 eV (6% of ωB97M-V's).", "of_which_eV": {"zero-point": -0.22, "spin–orbit": 0.01}, "dissociation_energy_of_HfF4(NCMe)⁻_into_these_in_ωB97M-V_eV": 3.99}, {"dissociative attachment": "e⁻ + HfF4(NCMe) → HfF3(NCMe) + F⁻", "eV": {"ωB97M-V": 3.1, "PBE0-D3(BJ)": 2.9, "r²SCAN-D4": 2.95, "B2GP-PLYP-D3(BJ)": 3.12, "CCSD(T)": 3.2}, "agreement": "They agree on its sign, and span 0.30 eV (10% of ωB97M-V's).", "of_which_eV": {"zero-point": -0.08, "spin–orbit": -0.01}, "dissociation_energy_of_HfF4(NCMe)⁻_into_these_in_ωB97M-V_eV": 3.82}, {"ion pair": "e⁻ + HfF4(NCMe) → HfF3(NCMe)⁺ + F⁻ + e⁻", "eV": {"ωB97M-V": 9.03, "PBE0-D3(BJ)": 8.97, "r²SCAN-D4": 9.05, "B2GP-PLYP-D3(BJ)": 9.03, "CCSD(T)": 9.13}, "agreement": "They agree on its sign, and span 0.16 eV (2% of ωB97M-V's).", "of_which_eV": {"zero-point": -0.05, "spin–orbit": -0.02}}]}, {"parts": [{"species": "HfF4", "name": "hafnium tetrafluoride", "spins": {"HfF4": "singlet", "HfF4⁺": "doublet", "HfF4⁻": "doublet"}, "in_ωB97M-V_eV": {"adiabatic ionisation energy": 14.04, "adiabatic electron affinity": 0.38}}, {"species": "MeCN", "name": "acetonitrile", "spins": {"MeCN": "singlet", "MeCN⁺": "doublet"}, "in_ωB97M-V_eV": {"adiabatic ionisation energy": 11.86}, "notes": ["No form of MeCN⁻ was found that holds its electron and lies less than 1 eV above MeCN, in ωB97X-D3(BJ) and without zero-point energy."]}], "thresholds": [{"bond dissociation energy at 0 K": "HfF4(NCMe) → HfF4 + MeCN", "eV": {"ωB97M-V": 0.82, "PBE0-D3(BJ)": 0.78, "r²SCAN-D4": 0.81, "B2GP-PLYP-D3(BJ)": 0.87, "CCSD(T)": 0.82}, "agreement": "They agree on its sign, and span 0.09 eV (11% of ωB97M-V's).", "of_which_eV": {"zero-point": -0.04, "spin–orbit": -0.01}}, {"dissociative ionisation": "e⁻ + HfF4(NCMe) → HfF4⁺ + MeCN + 2 e⁻", "eV": {"ωB97M-V": 14.85, "PBE0-D3(BJ)": 14.65, "r²SCAN-D4": 14.53, "B2GP-PLYP-D3(BJ)": 15.12, "CCSD(T)": 15.15}, "agreement": "They agree on its sign, and span 0.62 eV (4% of ωB97M-V's).", "of_which_eV": {"zero-point": -0.06, "spin–orbit": 0.02}, "dissociation_energy_of_HfF4(NCMe)⁺_into_these_in_ωB97M-V_eV": 3.72}, {"dissociative ionisation": "e⁻ + HfF4(NCMe) → HfF4 + MeCN⁺ + 2 e⁻", "eV": {"ωB97M-V": 12.68, "PBE0-D3(BJ)": 12.56, "r²SCAN-D4": 12.49, "B2GP-PLYP-D3(BJ)": 12.93, "CCSD(T)": 12.96}, "agreement": "They agree on its sign, and span 0.47 eV (4% of ωB97M-V's).", "of_which_eV": {"zero-point": -0.18, "spin–orbit": -0.01}, "dissociation_energy_of_HfF4(NCMe)⁺_into_these_in_ωB97M-V_eV": 1.55}, {"dissociative attachment": "e⁻ + HfF4(NCMe) → HfF4⁻ + MeCN", "eV": {"ωB97M-V": 0.44, "PBE0-D3(BJ)": 0.37, "r²SCAN-D4": 0.38, "B2GP-PLYP-D3(BJ)": 0.46, "CCSD(T)": 0.41}, "agreement": "They agree on its sign, and span 0.09 eV (20% of ωB97M-V's).", "of_which_eV": {"zero-point": -0.08, "spin–orbit": 0.04}, "dissociation_energy_of_HfF4(NCMe)⁻_into_these_in_ωB97M-V_eV": 1.16}, {"ion pair": "e⁻ + HfF4(NCMe) → HfF4⁻ + MeCN⁺ + e⁻", "eV": {"ωB97M-V": 12.3, "PBE0-D3(BJ)": 12.16, "r²SCAN-D4": 12.06, "B2GP-PLYP-D3(BJ)": 12.53, "CCSD(T)": 12.55}, "agreement": "They agree on its sign, and span 0.49 eV (4% of ωB97M-V's).", "of_which_eV": {"zero-point": -0.22, "spin–orbit": 0.04}}]}], "notes": ["In ωB97M-V the lowest dissociative ionisation here is e⁻ + HfF4(NCMe) → HfF3(NCMe)⁺ + F + 2 e⁻, at 12.37 eV. It's the lowest in the other methods too.", "In ωB97M-V the lowest dissociative attachment here is e⁻ + HfF4(NCMe) → HfF4⁻ + MeCN, at 0.44 eV. It's the lowest in the other methods too."]}, "structures": [{"species": "HfF4(NCMe)", "spin": "singlet", "in_ωB97X-D3(BJ)": {"parts": [{"part": "Hf", "count": 1, "Hirshfeld_charge_e": 0.9}, {"part": "F", "count": 4, "distances_Å": {"Hf–F": 1.924}, "Hirshfeld_charge_e": -0.29}, {"part": "NCMe", "count": 1, "distances_Å": {"Hf–N": 2.412}, "Hirshfeld_charge_e": 0.26}], "angles_degrees": {"F–Hf–F": [99, 100, 117, 118], "F–Hf–N": [80, 81, 179]}, "zero_point_energy_eV": 1.5, "atoms_Å": "Hf 0.000 0.000 0.000; F -1.837 -0.377 0.430; F -0.250 1.487 -1.181; F 0.886 -1.213 -1.203; F 1.069 0.858 1.352; C 0.760 -3.830 3.138; C 0.522 -2.728 2.218; N 0.337 -1.861 1.497; H -0.191 -4.167 3.552; H 1.412 -3.493 3.944; H 1.237 -4.652 2.602"}}, {"species": "HfF4(NCMe)⁺", "spin": "doublet", "⟨S²⟩_in_ωB97M-V": 0.76, "starts_relaxed": {"by the learned potential": 26, "by DFT": 3}, "in_ωB97X-D3(BJ)": {"parts": [{"part": "Hf", "count": 1, "Hirshfeld_charge_e": 1.19, "Hirshfeld_spin": 0.05}, {"part": "F", "count": 3, "distances_Å": {"Hf–F": 1.872}, "Hirshfeld_charge_e": -0.22, "Hirshfeld_spin": 0.0}, {"part": "F", "count": 1, "distances_Å": {"Hf–F": 4.263}, "Hirshfeld_charge_e": 0.04, "Hirshfeld_spin": 0.04}, {"part": "NCMe", "count": 1, "distances_Å": {"Hf–N": 2.209}, "Hirshfeld_charge_e": 0.43, "Hirshfeld_spin": 0.89}], "angles_degrees": {"F–Hf–F": [99, 102, 113, 117], "F–Hf–N": [15, 102, 107, 108]}, "zero_point_energy_eV": 1.529, "atoms_Å": "Hf 0.000 0.000 0.000; F -1.499 -0.964 -0.571; F 1.358 0.045 -1.288; F -1.361 4.025 -0.347; F 0.609 -0.546 1.686; C -0.906 3.894 1.984; C -0.951 3.279 0.637; N -0.622 2.085 0.381; H -0.537 3.195 2.733; H -0.256 4.773 1.927; H -1.919 4.223 2.234"}}, {"species": "HfF4(NCMe)⁻", "spin": "doublet", "⟨S²⟩_in_ωB97M-V": 0.75, "starts_relaxed": {"by the learned potential": 26, "by DFT": 4}, "in_ωB97X-D3(BJ)": {"parts": [{"part": "Hf", "count": 1, "Hirshfeld_charge_e": 0.69, "Hirshfeld_spin": 0.15}, {"part": "F", "count": 2, "distances_Å": {"Hf–F": 1.96}, "Hirshfeld_charge_e": -0.33, "Hirshfeld_spin": 0.01}, {"part": "F", "count": 2, "distances_Å": {"Hf–F": 1.989}, "Hirshfeld_charge_e": -0.35, "Hirshfeld_spin": 0.0}, {"part": "NCMe", "count": 1, "distances_Å": {"Hf–N": 2.255}, "Hirshfeld_charge_e": -0.32, "Hirshfeld_spin": 0.82}], "angles_degrees": {"F–Hf–F": [91, 92, 112, 175], "F–Hf–N": [88, 112, 136]}, "zero_point_energy_eV": 1.45, "atoms_Å": "Hf 0.000 0.000 0.000; F -1.852 0.609 -0.202; F 1.258 1.102 -1.027; F -0.192 -1.267 -1.522; F 0.253 1.138 1.612; C 2.595 -2.414 1.510; C 1.346 -1.684 1.112; N 0.158 -1.795 1.356; H 2.362 -3.251 2.179; H 3.276 -1.723 2.012; H 3.099 -2.788 0.617"}}], "notes_on_the_results": {"doubts": ["ωB97M-V is 0.42 eV from CCSD(T) for the vertical ionisation energy, so the main value is unsure.", "In B2GP-PLYP-D3(BJ), HfF4(NCMe)⁺ at the neutral's structure slid away from the electronic state that it started in."]}, "run_times": ["ωB97X-D3(BJ) relaxations of a neutral species, with its vibrations, and its single points in four functionals and with spin–orbit coupling, and its ions at that structure, its Hartree–Fock orbitals and its dipole in small fields, in PySCF, 2 runs (10 to 11 atoms): 796 to 1,087 s each on 8 vCPUs (AMD EPYC).", "CCSD(T) in a quadruple-zeta basis, in PySCF, 11 runs (10 to 11 atoms): 244 to 8,037 s each on 32 vCPUs (AMD EPYC, Intel Xeon).", "search over the ions' shapes, conformers and spins, with the learned potential OrbMol-v2, 4 runs (5 to 11 atoms): 17 to 65 s each on 4 vCPUs (AMD EPYC, Intel Xeon).", "ωB97X-D3(BJ) relaxations of a cation, with its vibrations, and its single points in four functionals and with spin–orbit coupling, in PySCF, 2 runs (10 to 11 atoms): 699 to 1,673 s each on 8 vCPUs (AMD EPYC, Intel Xeon).", "ωB97X-D3(BJ) relaxations of an anion, with its vibrations, and its single points in four functionals and with spin–orbit coupling, in PySCF, 2 runs (10 to 11 atoms): 813 to 1,925 s each on 8 vCPUs (Intel Xeon).", "search over shapes, conformers and spins, with the learned potential OrbMol-v2 (10 atoms): 42 s on 4 vCPUs (AMD EPYC).", "ωB97X-D3(BJ) relaxations of an anion, with its vibrations, and its single points in four functionals and with spin–orbit coupling, in PySCF, 3 runs (1 to 10 atoms): 13 to 1,022 s each on 4 vCPUs (AMD EPYC).", "ωB97X-D3(BJ) relaxations of a neutral species, with its vibrations, and its single points in four functionals and with spin–orbit coupling, and its ions at that structure, its Hartree–Fock orbitals and its dipole in small fields, in PySCF, 3 runs (1 to 6 atoms): 14 to 573 s each on 4 vCPUs (AMD EPYC).", "CCSD(T) in a quadruple-zeta basis, in PySCF, 5 runs (1 to 6 atoms): 7 to 49 s each on 4 vCPUs (AMD EPYC, Intel Xeon).", "ωB97X-D3(BJ) relaxations of a cation, with its vibrations, and its single points in four functionals and with spin–orbit coupling, in PySCF, 3 runs (1 to 6 atoms): 10 to 1,082 s each on 4 vCPUs (AMD EPYC).", "CCSD(T) in a quadruple-zeta basis, in PySCF, 5 runs (5 atoms): 171 to 1,197 s each on 16 vCPUs (AMD EPYC, Intel Xeon).", "ωB97X-D3(BJ) relaxations of an anion, in PySCF (6 atoms): 135 s on 4 vCPUs (AMD EPYC)."]}